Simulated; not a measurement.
{"formula": "RbMnRu2O8", "space_group": "P-1", "property": "electric field gradients and quadrupole couplings", "method": {"name": "r²SCAN", "program": "dft", "known_error": "In our tests on 74 crystals, none a known magnet or with a U, 83 quadrupole couplings lay typically 10% from the measured ones, but small ones can be far off, and in four salts with nearly degenerate d orbitals Fe's Mössbauer splittings were mostly 1.6 to 3 times too large."}, "notes": ["The gradients are for atoms at rest. Vzz is the tensor's principal value of largest size. A coupling is the size of eQVzz/h, for the isotope's tabulated quadrupole moment Q (Stone, IAEA, INDC(NDS)-0833, 2021). A site's number counts its element's sites in the structure's order.", "The gradients are those of the magnetic state, whose order, uneven filling of the orbitals or slight distortion can give a site a gradient or an asymmetry that the structure's symmetry forbids. Where it makes a site's atoms differ, the largest is given. An NQR line leaves out the hyperfine field of that order, which would split it.", "The remaining notes are on the crystal's structure and ground state.", "r²SCAN can choose the wrong magnetic order, or give one to a crystal that really has none."], "caution": "The crystal's structure or ground state is in some doubt; see the notes after the results.", "structure": {"cell": {"a": 4.953, "b": 5.041, "c": 8.169, "alpha": 82.17, "beta": 83.25, "gamma": 70.14}, "sites": [["Rb", "1a", 0, 0, 0], ["Mn", "1b", 0, 0, 0.5], ["Ru", "2i", 0.396, 0.3921, 0.297], ["O", "2i", 0.2253, 0.7706, 0.6806], ["O", "2i", 0.2291, 0.2361, 0.4733], ["O", "2i", 0.2717, 0.7579, 0.3228], ["O", "2i", 0.308, 0.3373, 0.1095]], "relaxed_in": "r²SCAN", "starting_structure": "a calculated one from the Alexandria database"}, "values": {"sites": {"Rb": {"Vzz_1e21_V_per_m2": -6.44, "asymmetry": 0.18, "isotope": "87Rb", "quadrupole_coupling_size_MHz": 20.8, "highest_NQR_line_MHz": 10.4}, "Mn": {"Vzz_1e21_V_per_m2": 3.07, "asymmetry": 0.54, "Vzz_axis": "towards a neighbouring O", "isotope": "55Mn", "quadrupole_coupling_size_MHz": 24.5, "highest_NQR_line_MHz": 7.0}, "Ru": {"Vzz_1e21_V_per_m2": 6.77, "asymmetry": 0.58, "isotope": "101Ru", "quadrupole_coupling_size_MHz": 75.3, "highest_NQR_line_MHz": 21.3}, "O1": {"Vzz_1e21_V_per_m2": 9.48, "asymmetry": 0.47, "isotope": "17O", "quadrupole_coupling_size_MHz": 5.87, "highest_NQR_line_MHz": 1.69}, "O2": {"Vzz_1e21_V_per_m2": 9.57, "asymmetry": 0.32, "isotope": "17O", "quadrupole_coupling_size_MHz": 5.92, "highest_NQR_line_MHz": 1.74}, "O3": {"Vzz_1e21_V_per_m2": 8.88, "asymmetry": 0.18, "isotope": "17O", "quadrupole_coupling_size_MHz": 5.5, "highest_NQR_line_MHz": 1.64}, "O4": {"Vzz_1e21_V_per_m2": 7.54, "asymmetry": 0.19, "isotope": "17O", "quadrupole_coupling_size_MHz": 4.67, "highest_NQR_line_MHz": 1.39}}}, "ground_state": {"method": "r²SCAN", "program": "dft", "energy_above_hull_meV_per_atom": 147, "magnetic_order": "antiferromagnetic"}, "notes_on_the_results": {"notes": ["By Löwdin's projections, Mn's d orbitals hold 5.05 electrons, and dxy + dx²−y² − (dxz + dyz)/2 − dz² is +0.15, with z along the axis of Vzz. These counts move charge from anions to cations, so they compare only between sites with like neighbours, and to about 0.03 electron. A positive imbalance makes Vzz more positive, but uneven p orbitals, which aren't counted, often outweigh it.", "The remaining notes are on the crystal's structure and ground state.", "The crystal's relaxation began in space group C2/m with 12 atoms in the primitive cell, and didn't keep that symmetry.", "Without a U, the gap in r²SCAN of a compound with moments on an open d shell can be several times too narrow.", "The ground state leaves out spin–orbit coupling, which is strong on Ru, and can change or remove the moments, and with them the order and any gap."]}, "run_times": {"this_property": ["r²SCAN single point with electric field gradients (24 atoms, 108 k-points, spin-polarised): 44 s on 16 vCPUs (Intel Xeon).", "r²SCAN single point (24 atoms, 108 k-points, spin-polarised): 51 s on 16 vCPUs (Intel Xeon).", "Together these used 25 vCPU-minutes."]}}